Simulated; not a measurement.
{"formula": "ZrO2", "space_group": "Pnma", "property": "spin–orbit splittings at the band edges", "method": {"name": "r²SCAN with spin–orbit coupling", "program": "dft", "known_error": "In our tests on 11 semiconductors with no atom heavier than tellurium, r²SCAN's split-off energies were typically 5% under the measured ones (in Carrier and Wei, arXiv:cond-mat/0403409), while its gaps are usually too narrow, and its spin splittings have had only one test against measurement (Sakano et al., arXiv:1205.3005)."}, "notes": ["The bands, and so the gap, were made self-consistent with spin–orbit coupling, with no atom moved.", "The crystal has an inversion, which with time reversal keeps every level twofold, so no band's spins are split.", "The remaining notes are on the crystal's structure and ground state.", "The gap in r²SCAN is typically 20 to 30% too narrow, by our tests."], "structure": {"cell": {"a": 10.593, "b": 3.491, "c": 3.836}, "sites": [["Zr", "4c", 0.134, 0.25, 0.086], ["O", "4c", 0.2173, 0.25, 0.595], ["O", "4c", 0.4604, 0.25, 0.7077]], "relaxed_in": "r²SCAN", "starting_structure": "a calculated one from the Open Quantum Materials Database"}, "values": {"r²SCAN_gap_without_the_coupling_eV": 4.71, "r²SCAN_gap_with_the_coupling_eV": 4.71, "valence_top_at": "Γ", "conduction_bottom_at": "Γ", "valence_spin_splitting_meV": 0, "valence_spin_splitting_coefficient_α_eV_Å": 0, "conduction_spin_splitting_meV": 0, "conduction_spin_splitting_coefficient_α_eV_Å": 0}, "measured": ["Measured on ZrO2 (phase not stated): band gap 5.8 eV (indirect).", "Measured on ZrO2 (phase not stated): band gap 5.8 eV (gate oxide)."], "ground_state": {"method": "r²SCAN", "program": "dft", "energy_above_hull_meV_per_atom": 21, "magnetic_order": "none"}, "notes_on_the_results": {"notes": ["Without the coupling, neither edge is a threefold level that lies clear of the other bands, so no split-off energy is given.", "The remaining notes are on the crystal's structure and ground state.", "The crystal lies 21 meV per atom above another structure of this formula, a measured one (COD 2300296) in space group P2_1/c."]}, "run_times": {"this_property": ["r²SCAN+SOC single point with band energies (12 atoms, 72 k-points, with a search for the band edges over many further k-points): 15 s on 16 vCPUs (AMD EPYC)."]}}